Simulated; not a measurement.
{"property": "capture of carriers at a defect's level", "host": "wurtzite GaN", "formula": "GaN", "space_group": "P6_3mc", "defect": "S on a site of N next to an interstitial H", "symbol": "S_N–H_i", "level": "(+1/0)", "method": "Every value is calculated by DFT, and not measured, in our plane-wave PAW DFT code. Each is under its method's name: the screened hybrid HSE06; DD-r²SCAN, which is r²SCAN with a share of 1/ε∞ = 0.184 of unscreened exact exchange; the middle-range hybrid HISS; or plain r²SCAN, whose gap is too narrow. The cell has 156 sites, on r²SCAN's lattice, with one mean-value k-point and smooth cutoffs centred on 480 eV (HSE06 and HISS) and 510 eV (DD-r²SCAN and r²SCAN). Each charge's start came from a search of many sites, shapes and spins in r²SCAN and HSE06, on an earlier build. HSE06 relaxed those starts. To find two states that a downhill path joins, one charge's structure is then given the other charge and relaxed. Each method relaxed both states at those spins, and followed each along the line through the minima, with closed shells kept unpolarised. Lower electronic states were searched for at both minima's structures, and not at the other points. The points take a looser SCF tolerance than the default, which moved a test's energy by under 0.2 meV. Where the carrier leaves its orbital on the defect, the difference of the two curves is extended as a straight line. Levels have Kumagai and Oba's correction (Phys. Rev. B 89, 195205), and count from that method's own band edges. The ions beyond the cell are added, as a second vibration that a point charge displaces, to the relaxation energies, Huang–Rhys factors, light, barriers and cross-sections. Cross-sections follow Alkauskas, Yan and Van de Walle (Phys. Rev. B 90, 075202), on each method's anharmonic curves. All take HSE06's electron–phonon coupling with the bands within 26 meV of the edge, uncorrected for the cell's charge, and a point charge's Sommerfeld factor at HSE06's harmonic mean mass. That analysis is by our own code. There is no spin–orbit coupling, dispersion term, vibrational entropy or narrowing of the gap by vibrations.", "lab_check": {"result": "This kind missed most of the marks that were set before it was compared with measurements. Only its levels passed. The figures are HSE06's, mostly for Si, Ge and GaN, and no gate oxide or silicon nitride was checked.", "levels": "Passed in HSE06 and DD-r²SCAN, and missed in the other two. 55 of 57 were found, and missed by 0.13 eV on average (10% of the gap), and by up to 0.67. DD-r²SCAN's missed by 0.13, HISS's by 0.18 and r²SCAN's by 0.28. Differences within a host missed by 0.14 eV, which is 90% of their mean size, though those over 0.2 eV had the right sign in 93% of pairs. The only three in oxides (Ga₂O₃ and ZnO) were all about 0.4 eV too shallow (34 to 71% of their depth). HSE06's gaps of GaN and AlN are 8% too narrow, and the other hybrids' 5 to 16% too wide. Oxides' gaps may be further off.", "relaxation_energies": "Missed. 20 were too large by 0.17 eV on average (53% of the measured mean), as an offset and not a factor, and the other hybrids' were larger still. In GaN about 0.07 eV of that comes from how the measured ones are defined. Changes within a host were good to 28%, and those over 0.1 eV had the right sign in 96% of pairs. Ten phonon energies were 37% too low, largely as they leave out the ions beyond the cell.", "light": "Missed. All 16 energies were too low, by 0.45 eV on average (17%; DD-r²SCAN's missed by 12% and HISS's by 11%) and by up to 1.3 in ZnO, though changes over 0.2 eV within a host all had the right sign. Ten widths in GaN were within 11% on average, but their order was unreliable.", "cross_sections": "Missed badly. 30 of 44 got a value. The 16 that release under three times their relaxation energy were off by a median factor of 10, and by up to 10⁵. The other 14 were off by a median factor of about 6,000, and by up to 10¹⁰ or more, nearly all too low, as were all 7 at attractive centres.", "barriers": "Missed. The cross-sections' own had a value for only 11, which missed by 0.02 eV on average, or as much as their size. Of the 16 classical barriers on the curves, 8 were under 0.1 eV, and the rest were 0.12 to 2.3 eV. So a high barrier or a small cross-section here doesn't show that the real capture is slow."}, "known_error": "A random sample, of 69 levels of 25 defects, was repeated in HSE06 in a cell about twice as large, at one k-point. In gaps over 2 eV the levels moved by 0.3% of the gap on average, the relaxation energies by 1.5% of their mean and the barriers by 5% of theirs. In narrower gaps those were 1.3%, 7% and 27%, the last mostly in a few cases. Cross-sections typically moved under twofold, but at worst by over 10⁵ (in Ge). By the later, fuller set of those repeats, about one in nine distances between the minima, and one in seven Huang–Rhys factors, moved by 10% or more. Searching 26 crossings in all coordinates changed their barriers by about 20% of their mean, and lowered 5 by over 0.1 eV. In a small cell, VASP's HSE06 repeated 172 sums of the two relaxation energies to 0.3% of their mean in the wider gaps, and to 0.5% in the narrower. In one more it ended in another electronic state, and was 55% higher. A barrier that rests on an extended curve is rough. Searching 61 defects again, with three times the random moves, found a lower state at 7 of their 183 stable charges (4%).", "definitions": "Q is the mass-weighted distance along the straight line from the higher charge's minimum (x = 0) to the lower's (x = 1). A charge's relaxation energy is its energy at the other's structure above its own minimum. Its phonon energy is from the cell's curvature along Q about that minimum, and its Huang–Rhys factor counts the phonons in its relaxation. A barrier on the curves is the least classical energy at which the two states meet, with the carrier at its band's edge. Tunnelling or a crossing off the line can make a real activation energy far lower, and a repulsive centre's field adds to it. Marcus's is (released − λ)²/4λ, for the mean relaxation energy λ, where the two are within twofold. A capture is inverted if it releases more than the final charge's relaxation energy. Light's energies are vertical ones, between the level and that band's edge. They're given where they lie in the gap and both charges keep the carrier on the defect, and don't show that it glows. A width is at half height, for a Gaussian. It takes one vibration along the line for all those in the cell, and so is narrower than they would give wherever soft and stiff ones both take part. A cross-section is for direct capture by many phonons alone, into one final structure, and is the coefficient over √(3kT/m), with the density-of-states mass. It leaves out capture through excited or hydrogen-like states, other vibrations, Auger capture and light, so a real one can be far larger. The carrier is taken to be in its band, though many oxides trap holes by themselves. A host's atom between the sites, with an empty site beside it, has sometimes just swung aside by about 1 Å, with its bonds whole. A small v is a vacancy.", "notes_with_values_in_HSE06_unless_they_name_another_method": ["Some of these results are doubtful; see the notes after them."], "band_gap_eV": {"HSE06": 3.21, "DD-r²SCAN": 3.69, "HISS": 4.06, "r²SCAN": 2.36}, "level_above_valence_band_eV": {"HSE06": 1.29, "DD-r²SCAN": 1.5, "HISS": 1.61, "r²SCAN": 0.79}, "distance_between_the_minima_u½Å": {"HSE06": 1.85, "DD-r²SCAN": 1.9, "HISS": 1.95, "r²SCAN": 1.77}, "longest_move_of_an_atom_Å": {"HSE06": 0.23, "DD-r²SCAN": 0.23, "HISS": 0.25, "r²SCAN": 0.18}, "part_of_each_relaxation_energy_from_ions_beyond_the_cell_eV": 0.14, "states": [{"charge": 1, "net_spin_μB": 1, "structure_in_HSE06": "One S lies on a 4-fold site of N, with 4 Ga at 2.25 to 2.27 Å. One H lies between the sites, with 3 Ga at 1.88 to 2.07 Å and 3 N at 2.04 to 2.23 Å. Those two atoms are 4.14 Å apart.", "relaxation_energy_eV": {"HSE06": 0.8, "DD-r²SCAN": 0.82, "HISS": 0.93, "r²SCAN": 0.66}, "phonon_energy_meV": {"HSE06": 40, "DD-r²SCAN": 39, "HISS": 41, "r²SCAN": 37}, "Huang_Rhys_factor": {"HSE06": 18.0, "DD-r²SCAN": 19.0, "HISS": 21.0, "r²SCAN": 16.0}}, {"charge": 0, "net_spin_μB": 0, "structure_in_HSE06": "One S lies on a 4-fold site of N, with 4 Ga at 2.25 to 2.35 Å. One H lies between the sites, with 3 Ga at 1.62 to 1.91 Å. Those two atoms are 3.97 Å apart.", "relaxation_energy_eV": {"HSE06": 1.08, "DD-r²SCAN": 1.14, "HISS": 1.26, "r²SCAN": 0.92}, "phonon_energy_meV": {"HSE06": 51, "DD-r²SCAN": 51, "HISS": 53, "r²SCAN": 48}, "Huang_Rhys_factor": {"HSE06": 20.0, "DD-r²SCAN": 21.0, "HISS": 23.0, "r²SCAN": 18.0}}], "electron_capture": {"reaction": "S_N–H_i(+1) + e⁻ → S_N–H_i(0)", "centre": "attractive", "energy_released_eV": {"HSE06": 1.92, "DD-r²SCAN": 2.19, "HISS": 2.45, "r²SCAN": 1.58}, "barrier_rests_on_an_extended_curve_in": "DD-r²SCAN", "Marcus's_barrier_eV": {"HSE06": 0.26, "DD-r²SCAN": 0.38, "HISS": 0.42, "r²SCAN": 0.2}, "emitted_light_eV": {"HSE06": 0.84, "DD-r²SCAN": 1.05, "HISS": 1.19, "r²SCAN": 0.66}, "its_width_at_0_K_eV": {"HSE06": 0.57, "DD-r²SCAN": 0.59, "HISS": 0.62, "r²SCAN": 0.53}, "absorbed_light_that_frees_the_carrier_eV": {"HSE06": 2.72, "DD-r²SCAN": 3.01, "HISS": 3.37, "r²SCAN": 2.24}, "doubts_on_the_cross_section": "An attractive centre often captures much faster through its hydrogen-like states.", "direct_multiphonon_cross_section_at_300_K_cm²": {"HSE06": 9.8e-15, "DD-r²SCAN": 2e-15, "HISS": 8.4e-16, "r²SCAN": 2.7e-14}, "its_range_among_the_hybrids_in_decades": 1.1, "in_HSE06": {"coupling_eV_per_u½Å": 0.11, "coupling_taken_at": "S_N–H_i(0)", "Sommerfeld_factor_at_300_K": 7.4, "coefficient_at_300_K_cm³_per_s": 2.6e-07, "cross_section_cm²": {"150 K": 7.9e-15, "450 K": 1.4e-14}, "its_activation_energy_near_300_K_eV": 0.02}}, "hole_capture": {"reaction": "S_N–H_i(0) + h⁺ → S_N–H_i(+1)", "centre": "neutral", "energy_released_eV": {"HSE06": 1.29, "DD-r²SCAN": 1.5, "HISS": 1.61, "r²SCAN": 0.79}, "barrier_rests_on_an_extended_curve_in": "r²SCAN", "barrier_on_the_curves_eV": {"r²SCAN": 0.01}, "Marcus's_barrier_eV": {"HSE06": 0.03, "DD-r²SCAN": 0.07, "HISS": 0.06, "r²SCAN": 0.0}, "emitted_light_eV": {"HSE06": 0.5, "DD-r²SCAN": 0.68, "HISS": 0.69, "r²SCAN": 0.13}, "its_width_at_0_K_eV": {"DD-r²SCAN": 0.44, "HISS": 0.47}, "absorbed_light_that_frees_the_carrier_eV": {"HSE06": 2.37, "DD-r²SCAN": 2.64, "HISS": 2.87, "r²SCAN": 1.7}, "direct_multiphonon_cross_section_at_300_K_cm²": {"HSE06": 8.9e-17, "DD-r²SCAN": 1.2e-17, "HISS": 1.8e-17, "r²SCAN": 8.6e-16}, "its_range_among_the_hybrids_in_decades": 0.9, "in_HSE06": {"coupling_eV_per_u½Å": 0.0095, "coupling_taken_at": "S_N–H_i(+1)", "Sommerfeld_factor_at_300_K": 1.0, "coefficient_at_300_K_cm³_per_s": 9e-10, "cross_section_cm²": {"150 K": 9.4e-17, "450 K": 1e-16}, "its_activation_energy_near_300_K_eV": 0.01}}, "agreement_between_methods": {"the_level_lies": {"in the gap's lower half": "HSE06, DD-r²SCAN, HISS and r²SCAN"}, "the_lower_barrier_on_the_curves_is": {"neither, within 0.05 eV or both too high": "HSE06, DD-r²SCAN and HISS", "the hole's": "r²SCAN"}, "the_electron's_capture_is": {"inverted": "HSE06, DD-r²SCAN, HISS and r²SCAN"}, "the_hole's_capture_is": {"inverted": "HSE06, DD-r²SCAN, HISS and r²SCAN"}, "range_of_λ_among_the_hybrids_as_percent_of_its_mean": 15}, "atoms_in_HSE06": {"orbital_that_takes_the_carrier": "By Löwdin's projections at x = 0.5 and one k-point, which can make like atoms differ, it has 36% on H1 (mostly s), 6% on N1 (mostly p), 6% on N2 (mostly p), 6% on N3 (mostly p), 6% on N5 (mostly p) and 6% on N6 (mostly p), and 6% on the half of the atoms that is furthest from the defect.", "bonds_and_near_distances_that_change_most_Å_from_+1_to_0": ["Ga1–H1 1.877 → 1.617", "Ga2–H1 2.072 → 1.906", "Ga3–H1 2.073 → 1.908", "Ga1–S1 2.271 → 2.354", "Ga2–N7 1.927 → 1.974", "Ga3–N8 1.926 → 1.973"], "columns": "atom | place at x = 0, in Å from the defect's middle | move to x = 1, in Å | moments at x = 0 and 1, in μB | Bader charges likewise", "nearest_atoms": ["S1 | -1.64 -0.95 -0.82 | 0.05 0.03 0.02 | 0.01 0.00 | -1.06 -1.07", "H1 | 1.64 0.95 0.82 | -0.02 -0.01 -0.23 | 0.31 0.00 | -0.12 -0.56", "Ga1 | 0.21 0.12 -0.06 | 0.12 0.07 0.05 | 0.08 0.00 | 1.61 1.62", "N1 | 3.13 -0.04 1.80 | 0.04 -0.02 0.03 | 0.08 0.00 | -1.65 -1.67", "N2 | 1.52 2.73 1.80 | 0.00 0.04 0.03 | 0.08 0.00 | -1.65 -1.67", "Ga2 | 3.17 -0.04 -0.18 | -0.06 0.03 0.03 | 0.04 0.00 | 1.69 1.70", "Ga3 | 1.55 2.76 -0.18 | 0.00 -0.07 0.03 | 0.04 0.00 | 1.69 1.70", "N3 | -0.07 -0.04 1.85 | -0.03 -0.01 0.03 | 0.06 0.00 | -1.66 -1.67", "Ga4 | -1.66 -3.07 -0.07 | 0.00 0.03 -0.01 | 0.00 0.00 | 1.63 1.62", "Ga5 | -3.50 0.10 -0.07 | 0.02 -0.01 -0.01 | 0.00 0.00 | 1.63 1.62", "Ga6 | -1.66 -0.96 -3.10 | 0.01 0.00 0.03 | 0.00 0.00 | 1.64 1.63", "Ga7 | 3.13 1.81 2.44 | -0.03 -0.01 -0.02 | 0.01 0.00 | 1.69 1.69", "N4 | 3.14 1.81 -0.82 | 0.04 0.02 -0.04 | 0.04 0.00 | -1.67 -1.68", "N5 | -0.06 1.86 -0.83 | -0.04 0.03 -0.04 | 0.04 0.00 | -1.67 -1.68", "N6 | 1.58 -0.98 -0.83 | 0.00 -0.05 -0.04 | 0.04 0.00 | -1.67 -1.68", "N7 | 4.73 -0.96 -0.81 | -0.02 0.01 0.01 | 0.00 0.00 | -1.68 -1.69", "N8 | 1.53 4.58 -0.81 | 0.00 -0.03 0.01 | 0.00 0.00 | -1.68 -1.68"]}, "curves_in_HSE06": {"columns": "x | Q in u½Å | the cell's energy in eV above its own minimum, of S_N–H_i(+1) | of S_N–H_i(0). Brackets mark a point that the curve leaves out, as one charge's electrons are changing their state there or before it, and a dash one that wasn't obtained.", "points": ["-2.08 | -3.83 | 2.558 | –", "-1.50 | -2.76 | 1.386 | (4.098)", "-0.97 | -1.79 | 0.595 | (2.991)", "-0.47 | -0.86 | 0.139 | 1.862", "0.00 | 0.00 | 0.000 | 0.937", "0.25 | 0.46 | 0.040 | 0.546", "0.50 | 0.92 | 0.161 | 0.251", "0.75 | 1.39 | 0.365 | 0.065", "1.00 | 1.85 | 0.652 | 0.000", "1.37 | 2.53 | 1.240 | 0.152", "1.73 | 3.20 | (2.005) | 0.613", "2.09 | 3.86 | (2.868) | 1.412", "2.46 | 4.54 | – | 2.609"]}, "host_crystal": {"primitive_cell_Å": ["3.1839 0.0000 0.0000", "-1.5920 2.7574 0.0000", "0.0000 0.0000 5.1846"], "supercell_matrix": [[3, -1, 1], [-2, -3, 2], [1, -2, -2]], "nearest_image_Å": 12.6, "means_over_directions_in_r²SCAN": {"optical_permittivity": 5.43, "static_permittivity": 9.95, "mean_longitudinal_optical_phonon_meV": 91}, "masses_of_one_band_and_valley_in_HSE06": {"electron": {"density_of_states": 0.2, "harmonic_mean": 0.2}, "hole": {"density_of_states": 1.4, "harmonic_mean": 0.51}}}, "notes_on_the_results": {"notes_with_values_in_HSE06_unless_they_name_another_method": ["This S_N–H_i(+1) lies 0.11 eV above the lowest that was found at that charge, and so is metastable. The level between the two charges' lowest states is at 1.41 eV from the valence band's edge.", "S_N–H_i(+1) is never the lowest charge (a negative U), by at least 0.78 eV: +2 and 0 are equal at 2.19 eV from the valence band's edge.", "In the search for starts this pair at +1 lay above its separated parts at every Fermi level, so there it isn't bound, and would last only while they can't move."]}, "run_times": ["HSE06 relaxation and search for lower electronic states in our DFT code, 4 runs (157 atoms): 22 to 25 s each on one H100.", "HSE06 in our DFT code: both charges' relaxations, the points of both curves, and the searches for lower electronic states (157 atoms): 225 s on one H100.", "HSE06 relaxation of the perfect supercell, and band edges in the primitive cell, in our DFT code (156 atoms): 19 s on one H200.", "HSE06 electron–phonon couplings with the band edges in our DFT code (157 atoms): 129 s on one H100.", "DD-r²SCAN in our DFT code: both charges' relaxations, the points of both curves, and the searches for lower electronic states (157 atoms): 215 s on one H100.", "DD-r²SCAN relaxation of the perfect supercell, and band edges in the primitive cell, in our DFT code (156 atoms): 17 s on one H200.", "HISS in our DFT code: both charges' relaxations, the points of both curves, and the searches for lower electronic states (157 atoms): 227 s on one H100.", "HISS relaxation of the perfect supercell, and band edges in the primitive cell, in our DFT code (156 atoms): 28 s on one H200.", "r²SCAN in our DFT code: both charges' relaxations, the points of both curves, and the searches for lower electronic states (157 atoms): 668 s on 32 vCPUs (AMD EPYC 9755).", "r²SCAN relaxation of the perfect supercell, and band edges in the primitive cell, in our DFT code (156 atoms): 12 s on one H200."]}